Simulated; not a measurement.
{"formula": "NiRuIrPt", "space_group": "P4mm", "property": "orbital make-up of the electronic states", "method": {"name": "r²SCAN, with Löwdin's projections of the states", "program": "our DFT code", "known_error": "In our tests on 61 crystals, our DFT code and VASP agreed within 0.05 eV on a centre and 1 point on a share nine times in ten, but another choice of orbitals often changes a share by 10 to 60% of itself, and typically moves a centre by 0.1 eV, or by 0.3 for an early metal's d and 0.7 for a metal's p."}, "notes": ["Our DFT code projects the states on free atoms' orbitals, made orthogonal by Löwdin's method, and our own script averages over energy, so counts and shares are approximate.", "A shell's centre is the mean energy of the middle 80% of its filled states, over all its element's atoms, and its marks are the means around their 10% and 90% points. Its count includes its share of the bonds, so a formally empty shell has one too.", "Energies are from the Fermi level, and states are counted down to −12 eV. A shell may have gaps between its marks, so its centre is a mean and needn't be a level. Weight in a distant band can pull a mark far out, and the centre too.", "Densities of states are of both spins, and are converged to about 5%, except beside narrow peaks and in dips. Those at the Fermi level are averaged over about 0.1 eV, so beside a steep edge they take in its tail.", "The rest of the states lies in shells that aren't named, such as most elements' outer s, or in no orbital, as between the atoms. Most metals' empty p shells aren't projected on, so their neighbours' counts and shares take in part of that weight.", "These states are calculated without spin–orbit coupling, which would split Ir 5d and Pt 5d.", "The remaining notes are on the crystal's structure and ground state.", "r²SCAN can give a metal moments that are too large, or that the real one lacks, and can choose the wrong order."], "caution": "The crystal's structure or ground state is in some doubt; see the notes after the results.", "values": {"filled_shells": {"Ni 3d": {"electrons_per_atom": 8.8, "centre_eV": -1.96, "lower_mark_eV": -4.2, "upper_mark_eV": -0.5}, "Ru 4d": {"electrons_per_atom": 7.2, "centre_eV": -3.34, "lower_mark_eV": -6.4, "upper_mark_eV": -0.7}, "Ir 5d": {"electrons_per_atom": 7.8, "centre_eV": -3.91, "lower_mark_eV": -6.4, "upper_mark_eV": -1.0}, "Pt 5d": {"electrons_per_atom": 8.9, "centre_eV": -3.95, "lower_mark_eV": -6.3, "upper_mark_eV": -1.2}}, "states_at_the_fermi_level_per_eV_per_atom": 0.9, "mean_states_per_eV_per_atom_in_ranges_from_the_fermi_level": {"−1.5 to 0 eV": 1.31, "−0.3 to 0 eV": 0.97, "0 to 0.3 eV": 0.99, "0 to 1.5 eV": 0.94}, "shares_at_the_fermi_level_percent": {"Ni 3d": 36, "Ru 4d": 26, "Ir 5d": 18, "Pt 5d": 15, "the rest": 5}, "states_at_the_fermi_level_per_eV_per_atom_of_its_element": {"Ni 3d": 1.28, "Ru 4d": 0.93, "Ir 5d": 0.65, "Pt 5d": 0.55}}, "structure": {"cell": {"a": 2.695, "c": 7.404}, "sites": [["Ni", "1a", 0, 0, 0], ["Ru", "1a", 0, 0, 0.4848], ["Ir", "1b", 0.5, 0.5, 0.2406], ["Pt", "1b", 0.5, 0.5, 0.7521]], "relaxed_in": "r²SCAN", "starting_structure": "a calculated one from the Alexandria database"}, "ground_state": {"method": "r²SCAN", "program": "our DFT code", "energy_above_hull_meV_per_atom": 54, "magnetic_order": "ferromagnetic", "kind_of_order_is_decided_in_this_method": false}, "notes_on_the_results": {"notes": ["Within 1.5 eV of the Fermi level the density of states, per eV and atom and averaged over about 0.1 eV, is highest (1.62) at the lower end of that range. Within 1.5 eV of the Fermi level it is lowest (0.38) at the upper end of that range.", "The remaining notes are on the crystal's structure and ground state.", "The magnetic order is undecided, since the lowest states are too close to rank with confidence."]}, "run_times": {"this_property": ["Our DFT code, r²SCAN single point with density of states (4 atoms, 845 k-points, 5,184-point k-mesh for the density of states, spin-polarised): 94 s on 4 vCPUs (AMD EPYC)."]}}